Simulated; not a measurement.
{"formula": "Mg3CoAl3Ge2", "space_group": "P-62m", "property": "relaxed structure and formation energy", "method": {"name": "r²SCAN", "program": "dft", "known_error": "On alloys and other crystals with few anions or none in our tests, it missed measured formation enthalpies by 0.05 eV per atom and volumes by 1.5% on average. Its competing phases and elements may have used any of our builds. Put on one zero, their energies agreed within 0.13 meV per atom in nine of ten, but about one magnetic run in fifty ended in another state."}, "notes": ["A learned potential took the relaxation's first steps, and DFT finished it. No distortion of lower symmetry was looked for, except any that an order of spins or orbitals brings, so the crystal may be unstable against one.", "The hull is built from a list of measured and predicted phases of these elements, in the same method. Most of those were relaxed by a learned potential and then loosely by DFT, which in a few left the potential's cell as it was.", "In our tests the cohesive energies of 22 transition metals missed by 0.4 eV per atom on average, and a compound carries its elements' errors in proportion.", "The states at the Fermi level are averaged over about 0.1 eV.", "Our list of phases has no other structure of this formula, so none was compared.", "r²SCAN puts the magnetic metals Cr, Fe and Co too low in energy beside many of their compounds, so one that has been made can seem unstable, most of all where that element is among its competing phases. In our tests, the formation energies of CoSb, Co₂P, Zr₂Co, HfCo₂, FeGe, FeSi and Cr₃Si lay about 0.1 to 0.2 eV per atom above measured ones, but those of Pt's alloys with Cr or Fe (CrPt₃, FePt, FePt₃ and Fe₃Pt) lay about as far below."], "structure": {"cell": {"a": 6.944, "c": 3.594}, "sites": [["Mg", "3f", 0.3852, 0, 0], ["Co", "1a", 0, 0, 0], ["Al", "3g", 0.764, 0, 0.5], ["Ge", "2d", "1/3", "2/3", 0.5]], "relaxed_in": "r²SCAN", "before_relaxation": {"source": "a calculated one from the Alexandria database", "space_group": "P-62m", "cell": {"a": 7.011, "c": 3.615}, "sites": [["Mg", "3f", 0.3844, 0, 0], ["Co", "1a", 0, 0, 0], ["Al", "3g", 0.7631, 0, 0.5], ["Ge", "2d", "1/3", "2/3", 0.5]]}}, "values": {"formation_energy_eV_per_atom": -0.214, "energy_above_hull_meV_per_atom": 125, "cohesive_energy_eV_per_atom": 3.37, "band_gap_eV": 0.0, "states_at_fermi_level_per_eV_per_atom": 0.22, "unenhanced_sommerfeld_coefficient_mJ_per_K2_per_mol_of_atoms": 0.51, "density_g_per_cm3": 3.96, "volume_Å3_per_atom": 16.68, "magnetic_order": "none", "dimensions_of_bonding": 3, "is_polar": false, "nearest_neighbours_Å": {"Co–Al": 2.43, "Mg–Co": 2.67, "Al–Ge": 2.72}, "neighbours": {"Mg": "1 Co at 2.67 Å, 4 Ge at 2.81 Å and 6 Al (4 at 2.95 and 2 at 3.19 Å)", "Co": "6 Al at 2.43 Å and 3 Mg at 2.67 Å", "Al": "2 Co at 2.43 Å (95° apart), 2 Ge at 2.72 Å, 2 Al at 2.84 Å and 6 Mg (4 at 2.95 and 2 at 3.19 Å)", "Ge": "3 Al at 2.72 Å and 6 Mg at 2.81 Å"}, "shortest_distances_of_other_pairs_Å": {"Mg–Mg": 3.59, "Co–Co": 3.59, "Ge–Ge": 3.59}, "lowest_mixture_of_other_formulas": [{"formula": "Mg2Ge", "space_group": "Fm-3m", "share_of_atoms": 0.5, "formation_energy_eV_per_atom": -0.351, "structure_is_from": "the Materials Project"}, {"formula": "CoAl3", "space_group": "P6_3/mmc", "share_of_atoms": 0.444, "formation_energy_eV_per_atom": -0.366, "structure_is_by_analogy": true}, {"formula": "Ge", "share_of_atoms": 0.056}], "energy_above_that_mixture_meV_per_atom": 125}, "notes_on_the_results": {"notes": ["The formation energy is relative to hcp Mg, ferromagnetic fcc Co (lower in r²SCAN than its usual form), fcc Al and diamond Ge.", "No lower state came from starting with parallel or opposed spins."]}, "run_times": {"relaxation_and_ground_state": ["The learned potential PET-OMat, first guess at the structure, which DFT may not use (9 atoms): 12 s on 4 vCPUs (AMD EPYC).", "r²SCAN single point, 7 runs: from 4 s (9 atoms, 250 k-points, light settings) to 30 s (18 atoms, 5×5×5 k-mesh, spin-polarised, light settings) on 4 vCPUs, summing to 2.1 min.", "r²SCAN single point, 2 runs (18 atoms, 180 k-points, spin-polarised, light settings): 9 to 11 s each on 16 vCPUs (AMD EPYC).", "r²SCAN relaxation (9 atoms, 297 k-points, 5 steps): 34 s on 4 vCPUs (Intel Xeon).", "r²SCAN single point with band energies (9 atoms, 396 k-points, bands at 148 k-points): 15 s on 16 vCPUs (Intel Xeon).", "Together these used 21 vCPU-minutes."]}}